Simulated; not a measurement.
{"formula": "Dy3CuGeSe7", "space_group": "P6_3", "property": "band gap under pressure", "method": {"name": "r²SCAN, from cells of slightly less and more volume with the shape and atoms relaxed, at 0 K", "program": "our DFT code", "known_error": "In our tests of r²SCAN on nine mostly stiff crystals without moments, the gap's dE/d ln V was on average 1.0 eV from the measured one and its dE/dP 7 meV per GPa, though a soft crystal's error per GPa can be many times that; none of those tests used our PAW files with 4f in the core."}, "notes": ["With 4f held in the core, the band edges are those of the other electrons, and the real crystal may have a 4f level between them.", "The remaining notes are on the crystal's structure and ground state.", "Dy is calculated as trivalent, with its 4f electrons held in the core, so their moment and levels are left out. Its PAW file is pslibrary's, regenerated with an added f projector that was set by agreement with VASP.", "r²SCAN puts Cu's and Ag's filled d levels too high, so such a compound's gap is typically 0.6 to 1.1 eV too narrow, and can close."], "values": {"gap_slope_with_pressure_meV_per_GPa": 21.6, "gap_slope_with_log_volume_eV": -1.17, "least_direct_gap_slope_with_log_volume_eV": -1.24, "hydrostatic_bulk_modulus_GPa": 53.9}, "structure": {"cell": {"a": 10.234, "c": 6.168}, "sites": [["Dy", "6c", 0.1411, 0.3574, 0], ["Cu", "2a", 0, 0, 0.4271], ["Ge", "2b", "1/3", "2/3", 0.5832], ["Se", "2b", "1/3", "2/3", 0.2031], ["Se", "6c", 0.0931, 0.5719, 0.746], ["Se", "6c", 0.107, 0.262, 0.4485]], "relaxed_in": "r²SCAN", "starting_structure": "a measured one from the Crystallography Open Database"}, "ground_state": {"method": "r²SCAN", "program": "our DFT code", "energy_above_hull_meV_per_atom": 7, "band_gap_eV": 1.46, "magnetic_order_without_4f_moments": "none"}, "notes_on_the_results": {"notes": ["With 2% less and more volume (steps of 0.02 in ln V), and the shape and atoms relaxed, the pressure changes by +1.13 and −1.02 GPa, which is a bulk modulus of 53.9 GPa. Each 1% of volume changes a by 0.14% and c by 0.72%.", "The r²SCAN gap changes by +22 meV when squeezed and by −25 meV when stretched, so dE/d ln V is −1.17 eV and dE/dP is 21.6 meV per GPa.", "The least direct gap changes by +23 meV when squeezed and by −26 meV when stretched, so its dE/d ln V is −1.24 eV and its dE/dP is 23.1 meV per GPa."]}, "run_times": {"this_property": ["Our DFT code, r²SCAN relaxation in a fixed cell, 5 runs (24 atoms, 96 k-points): from 18 s (1 step) to 66 s (5 steps) on 16 vCPUs, summing to 3.9 min.", "Our DFT code, r²SCAN single point with band energies, 3 runs (24 atoms, 36 k-points, bands at 34 k-points): 24 to 35 s each on 16 vCPUs (AMD EPYC), summing to 86 s.", "Together these used 86 vCPU-minutes."]}}